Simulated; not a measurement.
{"formula": "Cs2UB2O7", "space_group": "C2/c", "property": "electric field gradients and quadrupole couplings", "method": {"name": "r²SCAN", "program": "dft", "known_error": "In our tests on 74 crystals, 83 quadrupole couplings of various elements lay typically 10% from the measured ones, and within 25% four times in five, though small ones can be far off."}, "notes": ["The gradients are for atoms at rest. Vzz is the tensor's principal value of largest size. A coupling is the size of eQVzz/h, for the isotope's tabulated quadrupole moment Q (Stone, IAEA, INDC(NDS)-0833, 2021). A site's number counts its element's sites in the structure's order. The gradients are calculated with harder PAW data than usual, which can change the gradients at elements other than U by about a tenth.", "Spin–orbit coupling is left out, which can move the gradients at and beside U. In our tests it moved some heavy elements' by next to nothing, and Bi's in Bi₂Se₃ by over half.", "The remaining notes are on the crystal's structure and ground state.", "Where empty 5f levels set the gap, that in r²SCAN can be far narrower than a hybrid functional's, and we haven't tested it against measurement.", "With spin–orbit coupling a gap in r²SCAN is usually too narrow, so it needn't be nearer the real one than the gap without."], "caution": "Some of these results are doubtful; see the notes after them.", "structure": {"cell": {"a": 13.263, "b": 5.338, "c": 13.371, "beta": 117.17}, "sites": [["Cs", "8f", 0.1023, 0.2199, 0.6504], ["U", "4c", 0.25, 0.25, 0], ["B", "8f", 0.0863, 0.2574, 0.3524], ["O", "4e", 0, 0.1708, 0.25], ["O", "8f", 0.1183, 0.4992, 0.8681], ["O", "8f", 0.1336, 0.0766, 0.4329], ["O", "8f", 0.1896, 0.3034, 0.0982]], "relaxed_in": "r²SCAN", "starting_structure": "a calculated one from the Open Quantum Materials Database"}, "values": {"sites": {"Cs": {"Vzz_1e21_V_per_m2": 7.7, "asymmetry": 0.65, "isotope": "133Cs", "quadrupole_coupling_size_MHz": 0.638, "highest_NQR_line_MHz": 0.131}, "U": {"Vzz_1e21_V_per_m2": 82.2, "asymmetry": 0.15, "Vzz_axis": "towards a neighbouring O"}, "B": {"Vzz_1e21_V_per_m2": 2.95, "asymmetry": 0.34, "isotope": "11B", "quadrupole_coupling_size_MHz": 2.89, "highest_NQR_line_MHz": 1.47}, "O1": {"Vzz_1e21_V_per_m2": 9.58, "asymmetry": 0.68, "isotope": "17O", "quadrupole_coupling_size_MHz": 5.93, "highest_NQR_line_MHz": 1.65}, "O2": {"Vzz_1e21_V_per_m2": -5.24, "asymmetry": 1.0, "isotope": "17O", "quadrupole_coupling_size_MHz": 3.25, "highest_NQR_line_MHz": 0.859}, "O3": {"Vzz_1e21_V_per_m2": 5.42, "asymmetry": 0.9, "isotope": "17O", "quadrupole_coupling_size_MHz": 3.35, "highest_NQR_line_MHz": 0.901}, "O4": {"Vzz_1e21_V_per_m2": 1.4, "asymmetry": 0.4, "isotope": "17O", "quadrupole_coupling_size_MHz": 0.868, "highest_NQR_line_MHz": 0.253}}}, "ground_state": {"method": "r²SCAN", "program": "dft", "energy_above_hull_meV_per_atom": 0, "magnetic_order": "none"}, "notes_on_the_results": {"notes": ["Among the atoms of U, Vzz lies along 2 different directions.", "Where the asymmetry is near 1, Vzz's sign and axis say little."]}, "run_times": {"this_property": ["r²SCAN single point with electric field gradients (24 atoms, 120 k-points, 800 eV cutoff): 46 s on 16 vCPUs (Intel Xeon)."]}}